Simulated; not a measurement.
{"formula": "RuAl2", "space_group": "Fddd", "property": "elastic stiffness", "method": {"name": "r²SCAN, from the stresses under strains of about 1% with the atoms relaxed, at 0 K", "program": "dft", "known_error": "In our tests of r²SCAN on semiconductors and insulators without moments, the bulk modulus was typically 6% from the measured one (167 crystals), and the shear modulus 4%, mostly too high (57)."}, "notes": ["The constants are the independent ones, in Voigt's notation, with x along a and y in the plane of a and b.", "The first three moduli are a polycrystal's, as Hill's means of Reuss's and Voigt's bounds, and they give the sound speeds and the Debye temperature. The hydrostatic bulk modulus is a single crystal's, in the limit of zero pressure. The minimum conductivity is Cahill's estimate of what vibrations alone would carry in the same solid fully disordered, at high temperature, and isn't the crystal's.", "An elastically stable crystal can still have unstable vibrations.", "The remaining notes are on the crystal's structure and ground state.", "In an intermetallic compound, boride, carbide or silicide of a transition metal, the gap in r²SCAN can be too wide as well as too narrow."], "structure": {"origin_choice": 2, "cell": {"a": 4.706, "b": 7.979, "c": 8.783}, "sites": [["Ru", "8a", 0.125, 0.125, 0.125], ["Al", "16f", 0.125, 0.454, 0.125]], "relaxed_in": "r²SCAN", "starting_structure": "a calculated one from the Materials Project"}, "values": {"bulk_modulus_GPa": 184, "shear_modulus_GPa": 115, "young_modulus_GPa": 286, "poisson_ratio": 0.24, "elastically_stable": true, "elastic_constants_GPa": {"C11": 371, "C12": 76.7, "C13": 108, "C22": 346, "C23": 87.0, "C33": 402, "C44": 76.9, "C55": 126, "C66": 105}, "density_g_per_cm3": 6.24, "hydrostatic_bulk_modulus_GPa": 183, "bulk_modulus_bounds_GPa": [183, 185], "shear_modulus_bounds_GPa": [112, 118], "universal_anisotropy_index": 0.28, "bulk_over_shear_modulus": 1.6, "young_moduli_along_x_y_z_GPa": [333, 319, 358], "linear_compressibilities_along_x_y_z_per_TPa": [1.81, 2.1, 1.55], "longitudinal_sound_speed_km_per_s": 7.35, "transverse_sound_speed_km_per_s": 4.29, "mean_sound_speed_km_per_s": 4.76, "debye_temperature_K": 592, "minimum_lattice_thermal_conductivity_W_per_m_K": 1.5}, "measured": ["Measured: Debye temperature 520 K (orthorhombic TiSi2 type, ceramic, from elastic constants, ultrasonic pulse echo).", "Measured: density 6.206 g/cm³ (X-ray)."], "ground_state": {"method": "r²SCAN", "program": "dft", "energy_above_hull_meV_per_atom": 0, "magnetic_order": "none"}, "run_times": {"this_property": ["r²SCAN relaxation in a fixed cell for the elastic constants, 6 runs (6 atoms, 15×15×15 k-mesh): from 64 s (4 steps) to 1.7 min (6 steps) on 16 vCPUs, summing to 8.5 min."]}}